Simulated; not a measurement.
{"formula": "YNi3Si2", "space_group": "C2/m", "property": "magnetic ground state among collinear orders", "method": {"name": "r²SCAN", "program": "dft", "known_error": "On metals of V to Ni other than oxides and halides in our tests, it told rightly whether a magnet has a net moment or is an antiferromagnet in 82 of 96, made strong magnets' net moments 14% too large on average, and gave moments to 13 of 22 that have no magnetic order. Its competing phases and elements may have used any of our builds. Put on one zero, their energies agreed within 0.13 meV per atom in nine of ten, but about one magnetic run in fifty ended in another state."}, "notes": ["The moments are spins alone, and a site's is that within a sphere whose radius is about 0.4 of its atom's shortest bond.", "A label such as Ni1 counts that element's sites, in the structure's order.", "The polarisation is averaged over about 0.1 eV.", "Moments that are too large can reverse the polarisation's sign, as they do in iron.", "In our tests r²SCAN made most magnetic metals' net moments too large, a few by over half. A weak moment can be several times too large, and even a large one may not be real."], "caution": "Some of these results are doubtful; see the notes after them.", "values": {"magnetic_order": "ferromagnetic", "kind_of_order_is_decided_in_this_method": false, "net_moment_μB_per_formula_unit": 0.31, "magnetisation_T": 0.044, "site_moments_μB": {"Ni1": 0.26, "Ni2": 0.25, "Ni5": 0.08}, "spin_polarisation_at_fermi_level_percent": 0, "list_of_orders": [{"order": "parallel spins", "energy_meV_per_magnetic_atom": 0}, {"order": "spins opposed in none of the Ni2–Ni2 pairs at 6.01 Å and all at 6.22 Å", "energy_meV_per_magnetic_atom": 0.9}, {"order": "spins opposed in all of the Ni2–Ni2 pairs at 6.01 Å and none at 6.22 Å", "energy_meV_per_magnetic_atom": 4.5}, {"order": "no moments", "energy_meV_per_magnetic_atom": 5.9}]}, "structure": {"cell": {"a": 15.157, "b": 3.756, "c": 9.227, "beta": 107.51}, "sites": [["Y", "2a", 0, 0, 0], ["Y", "4i", 0.1552, 0, 0.6984], ["Ni", "2d", 0, 0.5, 0.5], ["Ni", "4i", 0.0483, 0, 0.3409], ["Ni", "4i", 0.2165, 0, 0.3929], ["Ni", "4i", 0.323, 0, 0.0311], ["Ni", "4i", 0.3732, 0, 0.7964], ["Si", "4i", 0.2002, 0, 0.1307], ["Si", "4i", 0.3608, 0, 0.5501], ["Si", "4i", 0.4709, 0, 0.2291]], "relaxed_in": "r²SCAN", "starting_structure": "a calculated one from the Alexandria database"}, "ground_state": {"method": "r²SCAN", "program": "dft", "energy_above_hull_meV_per_atom": 0}, "notes_on_the_results": {"notes": ["By their coarse meshes of k-points, the list's energies can be several meV off.", "The magnetic order is undecided, since the lowest states are too close to rank with confidence. One of them has opposed spins and no net moment, and the values are for another. DFT often gives a metal weak moments that the real one lacks, so this one's may not be real.", "This is the lowest state found from 15 collinear starts. The list's distances and energies, per magnetic atom, are from rougher runs with fewer k-points, on the structure relaxed from parallel spins. With the full k-points, and relaxed only where that promised a gain, the best other state lies 1.7 meV per magnetic atom higher. The list leaves out further states, from +6.8 up. The atoms that count as magnetic here are 1/3 of the Ni."]}}